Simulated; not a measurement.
{"formula": "C7H15BrN2O", "space_group": "P2_1", "property": "spin–orbit splittings at the band edges", "method": {"name": "r²SCAN with spin–orbit coupling", "program": "dft", "known_error": "In our tests on 11 semiconductors with no atom heavier than tellurium, r²SCAN's split-off energies were typically 5% under the measured ones (in Carrier and Wei, arXiv:cond-mat/0403409), while its gaps are usually too narrow, and its spin splittings have had only one test against measurement (Sakano et al., arXiv:1205.3005)."}, "notes": ["The bands, and so the gap, were made self-consistent with spin–orbit coupling, with no atom moved.", "Coordinates of k are in the reciprocal axes of the conventional cell.", "The remaining notes are on the crystal's structure and ground state.", "In a crystal of molecules, the gap in r²SCAN+rVV10 was typically 35 to 45% narrower than by G₀W₀ in our tests."], "structure": {"cell": {"a": 7.44, "b": 9.004, "c": 7.815, "beta": 106.33}, "sites": [["C", "2a", 0.0652, -0.0064, 0.2534], ["C", "2a", 0.083, 0.844, 0.1914], ["C", "2a", 0.0932, 0, 0.4573], ["C", "2a", 0.2583, 0.9382, 0.8583], ["C", "2a", 0.2917, 0.9531, 0.5514], ["C", "2a", 0.3723, 0.1679, 0.7575], ["C", "2a", 0.4332, 0.4479, 0.1946], ["H", "2a", 0.0756, 0.5344, 0.8135], ["H", "2a", 0.0671, 0.1161, 0.4856], ["H", "2a", 0.1587, 0.4462, 0.5431], ["H", "2a", 0.1181, 0.985, 0.8184], ["H", "2a", 0.1666, 0.0656, 0.2159], ["H", "2a", 0.2529, 0.8183, 0.8399], ["H", "2a", 0.2301, 0.2107, 0.7211], ["H", "2a", 0.3011, 0.8319, 0.5533], ["H", "2a", 0.3315, 0.9669, 0.9956], ["H", "2a", 0.3538, 0.4993, 0.2765], ["H", "2a", 0.3879, 0.9979, 0.4816], ["H", "2a", 0.377, 0.4813, 0.0558], ["H", "2a", 0.4352, 0.3275, 0.2081], ["H", "2a", 0.4495, 0.2125, 0.6695], ["H", "2a", 0.4437, 0.1961, 0.8953], ["O", "2a", 0.0331, 0.4043, 0.4915], ["N", "2a", 0.0949, 0.724, 0.1431], ["N", "2a", 0.3685, 0.0023, 0.7425], ["Br", "2a", 0.408, 0.5623, 0.7151]], "relaxed_in": "r²SCAN+rVV10", "starting_structure": "a measured one from the Crystallography Open Database"}, "values": {"r²SCAN_gap_without_the_coupling_eV": 5.33, "r²SCAN_gap_with_the_coupling_eV": 5.22, "valence_top_at": "near k = (0.04, 0, −0.5)", "conduction_bottom_at": "Γ", "valence_spin_splitting_meV": 2, "valence_spin_splitting_coefficient_α_eV_Å": 0.06, "conduction_spin_splitting_meV": 0, "conduction_spin_splitting_coefficient_α_eV_Å": "under 0.05"}, "ground_state": {"method": "r²SCAN+rVV10", "program": "dft", "energy_above_hull_meV_per_atom": 178, "magnetic_order": "none"}, "notes_on_the_results": {"notes": ["Without the coupling, the valence edge at the zone-boundary point k = (0, 0, 0.5) has three levels within 44 meV. With it, the second pair of levels there lies 50 meV lower than the first, and the third 150 meV lower. The closest fit to one threefold level has a split-off energy of 121 meV. That doesn't count as a value, since without the coupling another level lies only 95 meV beyond them, and may be among those pairs.", "Without the coupling, the conduction edge isn't a threefold level that lies clear of the other bands, so it gets no split-off energy.", "Spins at the valence edge: the band's two branches lie 2.0 meV apart. The edge lies 0.037 Å⁻¹ from the zone-boundary point k = (0, 0, 0.5), where time reversal makes them meet, and under 1 meV higher than the band there. Near that point they part by 2αk, with a linear coefficient α of 0.06 eV Å along [0 1 0], under 0.05 roughly along [1 0 2], and next to nothing at right angles to both. The spins turn the opposite way to k as k goes round the point, in Dresselhaus's pattern. Their component along any one axis makes up at most 70% of their squared length, with each direction of k weighted by its splitting squared. But the spin–orbit field that splits the branches keeps less to one axis than the spins do, since they follow it more fully along some axes than along others. The field's share, which is the largest α² over the sum of α² along α's three principal axes, is 63%, and counts as the overall share. Rashba's pattern makes up 0% of the spins' squared length, with the same weights.", "Spins at the conduction edge: the band's two branches lie within 1 meV of each other. Near Γ they have no splitting that is linear in k, or one with a coefficient under 0.05 eV Å. The fit gives about 0.011, which is too small to be resolved here."]}, "run_times": {"this_property": ["r²SCAN single point, 2 runs (52 atoms): 10 s (3×3×3 k-mesh) and 21 s (80 k-points) on 16 vCPUs (AMD EPYC).", "r²SCAN single point with band energies, 2 runs (52 atoms, 3×3×3 k-mesh): 16 s (bands at 31 k-points) and 30 s (bands at 70 k-points) on 16 vCPUs (AMD EPYC).", "r²SCAN+SOC single point with band energies (52 atoms, 3×3×3 k-mesh, with a search for the band edges over many further k-points): 2.2 min on 16 vCPUs (AMD EPYC).", "Together these used 56 vCPU-minutes."]}}